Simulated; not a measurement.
{"formula": "TiRu", "space_group": "Pm-3m", "property": "relaxed structure and ground state", "method": {"name": "B3LYP", "program": "dft", "in_general": "The crystal is relaxed with density functional theory in a plane-wave PAW code, using B3LYP, a hybrid functional that was fitted to molecules, with a fifth of exact exchange, with spin. DFT starts from a learned potential's guess (PET-MAD or PET-OMat) where that lies near the starting structure, and from the starting structure too where the guess goes far. A few collinear magnetic orders are tried wherever a moment survives, and the relaxation keeps the starting symmetry unless such an order lowers it. All this is at 0 K, for perfectly ordered crystals, without zero-point energy, spin–orbit coupling, a Hubbard U or long-range dispersion forces. Here r²SCAN relaxes each crystal first and searches its magnetic orders. B3LYP then relaxes it again on a coarser k-mesh, and its energy is corrected to the usual mesh by the change that r²SCAN shows between the two. In HSE06, where we tested it, that leaves an error of about 2 meV per atom in an insulator, and up to 20 in a metal. Where both functionals give a crystal no moments and a gap of over 0.15 eV, and r²SCAN shows that the coarser mesh displaces its structure, that is corrected in the same way."}, "notes": ["B3LYP began from r²SCAN's result, and ran on a coarser k-mesh. Its energy is corrected to the usual mesh by the change that r²SCAN shows between the two, which in a metal leaves it uncertain by 5 to 20 meV per atom."], "structure": {"cell": {"a": 3.086}, "sites": [["Ti", "1a", 0, 0, 0], ["Ru", "1b", 0.5, 0.5, 0.5]], "relaxed_in": "B3LYP", "starting_structure": "a measured one from the Crystallography Open Database", "before_relaxation": {"space_group": "Pm-3m", "cell": {"a": 3.07}, "sites": [["Ti", "1a", 0, 0, 0], ["Ru", "1b", 0.5, 0.5, 0.5]]}}, "values": {"volume_Å3_per_atom": 14.7, "density_g_per_cm3": 8.41, "band_gap_eV": 0.0, "magnetic_order": "none"}, "measured": ["Measured at an unlisted temperature: a = 3.070 Å (Russian Metallurgy, page 155, 1973; COD 1537946). The relaxed volume is 1.6% larger."], "notes_on_the_results": {"notes": ["Relaxed TiRu: space group Pm-3m, 2 atoms in the primitive cell, 14.70 Å³ per atom, 8.41 g/cm³", "Neighbours: Ti has 8 Ru at 2.67 Å and 6 Ti at 3.09 Å. Ru has 8 Ti at 2.67 Å and 6 Ru at 3.09 Å.", "Formation energy: −1.011 eV per atom, from hcp Ti (space group P6_3/mmc) and hcp Ru (space group P6_3/mmc).", "Magnetism: no moments. No lower state with moments came from a search in r²SCAN, or from a start with high spins in B3LYP.", "r²SCAN had relaxed the crystal to 14.42 Å³ per atom.", "Band gap (B3LYP): none, so it is a metal."]}, "run_times": {"this_calculation": ["r²SCAN single point, 6 runs (2 atoms): from 3 s (500 k-points, spin-polarised) to 6 s (2,048 k-points, spin-polarised, light settings) on 4 vCPUs (AMD EPYC), summing to 28 s.", "r²SCAN relaxation, 2 runs (2 atoms, 4 steps): 6 s (3,456 k-points) and 8 s (6,750 k-points) on 4 vCPUs (AMD EPYC).", "B3LYP single point, 3 runs (2 atoms, 1,458 k-points): from 30 s to 72 s (spin-polarised) on 16 vCPUs, summing to 2.4 min.", "B3LYP relaxation (2 atoms, 1,458 k-points, 5 steps): 92 s on 16 vCPUs (AMD EPYC).", "Together these used 66 vCPU-minutes."]}}